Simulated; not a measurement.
{"formula": "La(CN2)Br", "space_group": "P2_1/m", "property": "lattice thermal conductivity", "of": {"temperature_K": 600}, "method": {"name": "the phonons' Boltzmann equation with three-phonon, four-phonon and isotope scattering, and wave-like tunnelling between branches, on forces from r²SCAN", "program": "The DFT code, phono3py 4.13 and FourPhonon 1.3, with our own scripts for the force constants", "known_error": "In our test of r²SCAN near 300 K on 7 crystals with such strongly damped phonons, it was typically a factor of 1.4 from the measured value, and mostly too low."}, "notes": ["The crystal is taken as perfectly ordered, and any mixing of its elements on one kind of site, as in a solid solution, would usually lower the conductivity, and greatly if their masses differ widely.", "The conductivity is a mean over directions, for the perfect lattice as it is at 0 K, whether or not that survives to this temperature.", "The force constants were fitted to the forces in 142 randomly displaced supercells, with Born charges found by perturbation theory with r²SCAN.", "The strongest bonds set the cubic forces' share, which says little of a loosely held atom.", "The carriers' medians are weighted by the heat that each mode carries, and that of the free path needn't be the product of the other two. These medians follow whichever modes still carry the heat, so more scattering can raise them.", "Branches are counted from the lowest at each wavevector.", "The phonons' mesh has 1,001 wavevectors, and a listed mode's share of the heat is that of all its equivalent wavevectors together. The modes nearest Γ also stand for the longer waves that the mesh misses, so their shares, and those of the lowest frequencies, depend on the mesh.", "Tunnelling between branches is in the conductivity, and is left out of the shares of the heat and of the medians.", "Wavevectors q are in the reciprocal axes of the conventional cell.", "The remaining notes are on the crystal's structure and ground state.", "The gap in r²SCAN is typically 20 to 30% too narrow, by our tests."], "caution": "Some of these results are doubtful; see the notes after them.", "structure": {"cell": {"a": 5.396, "b": 4.088, "c": 7.839, "beta": 99.84}, "sites": [["La", "2e", 0.177, 0.25, 0.2246], ["C", "2e", 0.3482, 0.25, 0.8634], ["N", "2e", 0.1255, 0.25, 0.8844], ["N", "2e", 0.5678, 0.25, 0.8471], ["Br", "2e", 0.7407, 0.25, 0.4527]], "relaxed_in": "r²SCAN", "starting_structure": "a calculated one, made by putting other elements into a structure from the Materials Project or the Crystallography Open Database and relaxing it with the learned potential PET-OMat"}, "values": {"conductivity_W_per_m_K": 1.9, "conductivity_by_axis_W_per_m_K": {"a": 2.3, "b": 1.9, "c": 1.5}, "principal_conductivities_W_per_m_K": [1.5, 1.9, 2.3], "isotopically_pure_conductivity_W_per_m_K": 1.9, "conductivity_in_100_nm_grains_W_per_m_K": 1.7, "conductivity_by_axis_within_one_100_nm_grain_W_per_m_K": {"a": 2.1, "b": 1.7, "c": 1.3}, "frequency_below_which_heat_is_carried_in_100_nm_grains_cm-1": {"50%": 68, "90%": 152}, "percent_of_heat_by_the_lowest_three_branches_in_100_nm_grains": 64, "lattice_thermal_diffusivity_mm2_per_s": 0.91, "isochoric_heat_capacity_MJ_per_m3_K": 2.12, "heat_carriers": {"median_free_path_nm": 8.7, "median_speed_km_per_s": 2.4, "median_lifetime_ps": 3.6, "percent_of_heat_capacity_that_carries_half_the_heat": 1.8}, "frequency_below_which_heat_is_carried_cm-1": {"50%": 64, "90%": 143}, "percent_of_heat_by_frequency_cm-1": {"0 to 25": 10, "25 to 50": 26, "50 to 75": 27, "75 to 100": 16, "100 to 125": 7, "125 to 150": 6, "150 to 175": 2, "175 to 200": 0, "200 to 225": 1, "225 to 250": 2, "over 250": 4}, "percent_of_heat_by_branch": {"1": 22, "2": 22, "3": 24, "4": 7, "5": 5, "6": 2, "7 to 30": 18}, "modes_that_carry_the_most_heat": [{"branch": 3, "at": "q = (0, 1/13, 0)", "equivalent_wavevectors": 2, "frequency_cm-1": 30, "speed_km_per_s": 4.7, "lifetime_ps": 19, "percent_of_heat": 2.4}, {"branch": 3, "at": "q = (0, 0, 1/7)", "equivalent_wavevectors": 2, "frequency_cm-1": 29, "speed_km_per_s": 4.7, "lifetime_ps": 15, "percent_of_heat": 1.8}, {"branch": 3, "at": "q = (1/11, 1/13, 0)", "equivalent_wavevectors": 4, "frequency_cm-1": 45, "speed_km_per_s": 5.0, "lifetime_ps": 6.4, "percent_of_heat": 1.5}, {"branch": 3, "at": "q = (1/11, 0, 0)", "equivalent_wavevectors": 2, "frequency_cm-1": 33, "speed_km_per_s": 5.5, "lifetime_ps": 9.9, "percent_of_heat": 1.5}, {"branch": 2, "at": "q = (1/11, 0, 0)", "equivalent_wavevectors": 2, "frequency_cm-1": 18, "speed_km_per_s": 3.0, "lifetime_ps": 31, "percent_of_heat": 1.4}, {"branch": 3, "at": "q = (0, 1/13, 1/7)", "equivalent_wavevectors": 4, "frequency_cm-1": 43, "speed_km_per_s": 4.7, "lifetime_ps": 6.2, "percent_of_heat": 1.3}, {"branch": 1, "at": "q = (0, 1/13, 1/7)", "equivalent_wavevectors": 4, "frequency_cm-1": 23, "speed_km_per_s": 2.6, "lifetime_ps": 20, "percent_of_heat": 1.2}, {"branch": 3, "at": "q = (1/11, 1/13, −1/7)", "equivalent_wavevectors": 4, "frequency_cm-1": 50, "speed_km_per_s": 4.8, "lifetime_ps": 5.5, "percent_of_heat": 1.1}], "heat_capacity_weighted_anharmonic_linewidth_percent_of_frequency": 4.8, "that_linewidth_without_four_phonon_scattering_percent": 2.9, "cubic_forces_at_classical_thermal_displacements_percent_of_harmonic": 21, "four_phonon_percent_of_heat_carrying_phonons_scattering": 15, "tunnelling_percent_of_conductivity": 15}, "ground_state": {"method": "r²SCAN", "program": "dft", "energy_above_hull_meV_per_atom": 0, "magnetic_order": "none"}, "notes_on_the_results": {"notes": ["The direction of the lowest principal value lies 5° from the normal to a and b.", "The conductivity would be 26% higher without four-phonon scattering, and 1% lower in the relaxation-time approximation.", "Our own correction for the longest sound waves, which phono3py's mesh samples poorly, gives 8% of the conductivity.", "The grains' walls are taken to scatter every phonon. The conductivity in grains includes 0.28 W/(m K) of tunnelling, which was calculated again with the walls' scattering added to the modes' widths. The values by axis within one grain include tunnelling.", "Tunnelling isn't calculated again for the mean values without four-phonon scattering and with one isotope of each element, but is held at 0.28 W/(m K).", "By the fitted force constants, the lowest optical mode at Γ is 76 cm⁻¹, moving the atoms mostly along a, with 90% of its kinetic energy on La; and the lowest mode of the waves that double the cell, at q = (0, 0, 1/2), is 48 cm⁻¹, moving the atoms mostly along a, with 54% of its kinetic energy on Br and 41% on La. A mode can be low because its atoms are heavy, so these shares needn't show which atom is held most loosely.", "At 600 K its phonons are strongly damped. Heat then also shifts their frequencies, which is left out, and can change the value by a third or more.", "A separate calculation of its harmonic spectrum, by frozen waves, found no imaginary mode at its own wavevectors."]}, "run_times": {"this_property": ["Drawing of randomly displaced supercells: 2 s on 4 vCPUs (AMD EPYC).", "r²SCAN single point, 116 runs: from 6 s (30 atoms, 2×2×2 k-mesh) to 72 s (50 atoms, 10 k-points) on 4 vCPUs, summing to 39 min.", "r²SCAN single point, 29 runs (50 atoms, 2×2×2 k-mesh): 5 to 24 s each on 16 vCPUs, summing to 5.3 min.", "r²SCAN single point (50 atoms, 2×2×2 k-mesh): 3 s on one H100 GPU.", "r²SCAN DFPT permittivity and Born charges with their ground state (10 atoms, 60 k-points, further k-points of its own for the field's response): 18 s on 4 vCPUs (AMD EPYC 9R45).", "phono3py and FourPhonon, phonon Boltzmann transport with three-phonon scattering and randomly sampled four-phonon processes, after a fit of force constants to given forces (10 atoms, 1,001 three-phonon q-points): 5.6 min on 16 vCPUs (AMD EPYC).", "Together these used 5.6 vCPU-hours and 3 s of an H100."]}}